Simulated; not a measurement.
{"formula": "ZrPt9Ga2", "space_group": "P4/mmm", "property": "optical response and colour of a metal", "method": {"name": "r²SCAN", "program": "dft", "known_error": "In our tests on 21 metals, its reflectance near 633 nm missed the measured one by 4 percentage points in the median, but by 19 to 28 in copper, TiN and AuAl₂, and in an earlier test by 38 in VN."}, "notes": ["The spectrum is that of independent particles, without local fields or spin–orbit coupling. The free electrons' damping isn't calculated, but taken as 0.1 eV. The transitions between bands are smeared by 0.1 eV, and their lifetimes, which would smooth peaks and dips, are left out.", "A reflectance is a flat surface's at normal incidence, and the colour is that of its mirror reflection in daylight. They and ε are means over polarisations. The film is free-standing and has that mean ε, and the sunlight is AM1.5G. The sphere is far smaller than the wavelength, and a value for a range is a mean over photon energy.", "The lowest plasmon is taken as the first energy at which ε₁ rises through zero with an ε₂ under 2, or under 5 if that zero is sharp."], "structure": {"cell": {"a": 3.959, "c": 11.782}, "sites": [["Zr", "1a", 0, 0, 0], ["Pt", "1c", 0.5, 0.5, 0], ["Pt", "2e", 0, 0.5, 0.5], ["Pt", "2h", 0.5, 0.5, 0.3358], ["Pt", "4i", 0, 0.5, 0.171], ["Ga", "2g", 0, 0, 0.3403]], "relaxed_in": "r²SCAN", "starting_structure": "a calculated one from the Alexandria database"}, "values": {"unscreened_plasma_energy_of_free_electrons_eV": 3.51, "least_unscreened_plasma_energy_over_polarisations_eV": 3.34, "polarisation_of_plasmon_and_onset": "none, as they are those of the mean ε", "lowest_plasmon_eV": null, "interband_onset_eV": null, "reflectance_percent": {"450 nm": 65, "550 nm": 60, "633 nm": 56, "650 nm": 57}, "permittivity_at_633_nm": {"ε1": 15, "ε2": 31}, "interband_ε2": {"0.5 eV": 25, "0.75 eV": 27, "1 eV": 30, "1.25 eV": 28, "1.5 eV": 27, "2 eV": 32, "3 eV": 19, "5 eV": 9.4}, "colour_CIELAB": {"L*": 82, "a*": -1, "b*": -4, "C*": 4}, "sunlight_absorbed_by_an_opaque_piece_percent": 42, "daylight_through_a_10_nm_film_percent": 11, "width_of_hyperbolic_range_eV": 0.0, "absorption_of_a_small_sphere_in_water_um2_per_um3": {"400 to 700 nm": 8.5, "700 to 1350 nm": 3.2}, "mean_interband_ε2_from_800_to_2500_nm": 28}, "ground_state": {"method": "r²SCAN", "program": "dft", "energy_above_hull_meV_per_atom": 4, "magnetic_order": "none"}, "notes_on_the_results": {"notes": ["The free electrons' plasma energy is 3.51 eV (3.6 across c and 3.3 along c). The mean ε₁ first rises through zero at 0.55 eV, but with an ε₂ of 34 that is too damped to count as a plasmon. The mean ε has no plasmon up to 24 eV.", "Up to 8 eV, the mean ε₂ of the transitions between bands has local peaks of 31 at 1.1 eV and 37 at 2.2 eV. It is already over 1 at 0.3 eV, the lowest energy that is looked at, so no onset is given.", "At 633 nm, depending on the polarisation, it reflects 57% across c and 55% along c, a contrast of 2 points.", "The absorption of a small sphere of it in water has no strong, clear peak between 0.5 and 5 eV, but rises to 57 μm² per μm³ by 5 eV. The sphere's plasmon needs ε₁ near −3.5 and a small ε₂.", "From 6.43 eV to 6.77 eV, ε₁ is negative for one polarisation and positive for another, and that is the widest of several such stretches. But to count as hyperbolic it has to be larger in size than ε₂ in both, and no such range is 0.05 eV wide. Within that stretch it comes nearest at 6.56 eV, where ε is −0.59 + 6.7i across c and 0.49 + 6.5i along c."]}, "run_times": {"this_property": ["r²SCAN single point with independent-particle optics (12 atoms, 324 k-points, 162-point k-mesh for the optics, 208 bands, k·p interpolation between the k-points): 2.7 min on 4 vCPUs (Intel Xeon)."]}}